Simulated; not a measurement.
{"formula": "C4H6N10", "space_group": "P2_1/c", "property": "electric field gradients and quadrupole couplings", "method": {"name": "r²SCAN+rVV10", "program": "dft", "known_error": "In our tests on 74 crystals, 83 quadrupole couplings of various elements lay typically 10% from the measured ones, and within 25% four times in five, though small ones can be far off."}, "notes": ["The gradients are for atoms at rest. Vzz is the tensor's principal value of largest size. A coupling is the size of eQVzz/h, for the isotope's tabulated quadrupole moment Q (Stone, IAEA, INDC(NDS)-0833, 2021). A site's number counts its element's sites in the structure's order.", "Our tests had no ²H, and no ¹⁴N in a molecule. Where water or a CH₃, NH₃ or NH₄ group turns, a measured coupling is an average, and can be far smaller."], "caution": "Some of these results are doubtful; see the notes after them.", "structure": {"cell": {"a": 3.461, "b": 12.066, "c": 8.725, "beta": 105.26}, "sites": [["C", "4e", 0.2222, 0.215, 0.3727], ["C", "4e", 0.2764, 0.1112, 0.8863], ["H", "4e", 0.0729, 0.0532, 0.3286], ["H", "4e", 0.217, 0.7244, 0.3603], ["H", "4e", 0.3599, 0.0839, 0.5165], ["N", "4e", 0.0186, 0.1283, 0.7455], ["N", "4e", 0.0131, 0.7397, 0.7616], ["N", "4e", 0.2678, 0.1055, 0.4006], ["N", "4e", 0.3751, 0.0039, 0.9322], ["N", "4e", 0.4121, 0.2051, 0.9688]], "relaxed_in": "r²SCAN+rVV10", "starting_structure": "a measured one from the Crystallography Open Database"}, "values": {"sites": {"C1": {"Vzz_1e21_V_per_m2": -1.46, "asymmetry": 0.99}, "C2": {"Vzz_1e21_V_per_m2": -0.9, "asymmetry": 0.62}, "H1": {"Vzz_1e21_V_per_m2": 3.5, "asymmetry": 0.17, "isotope": "2H", "quadrupole_coupling_size_MHz": 0.242, "highest_NQR_line_MHz": 0.192}, "H2": {"Vzz_1e21_V_per_m2": 2.06, "asymmetry": 0.23, "isotope": "2H", "quadrupole_coupling_size_MHz": 0.142, "highest_NQR_line_MHz": 0.115}, "H3": {"Vzz_1e21_V_per_m2": 3.6, "asymmetry": 0.18, "isotope": "2H", "quadrupole_coupling_size_MHz": 0.249, "highest_NQR_line_MHz": 0.198}, "N1": {"Vzz_1e21_V_per_m2": -8.19, "asymmetry": 0.77, "Vzz_axis": "at 35° to its shortest bond (to C)", "isotope": "14N", "quadrupole_coupling_size_MHz": 4.05, "highest_NQR_line_MHz": 3.81}, "N2": {"Vzz_1e21_V_per_m2": 6.5, "asymmetry": 0.87, "Vzz_axis": "at 81° to the line to its nearest atom, an H", "isotope": "14N", "quadrupole_coupling_size_MHz": 3.21, "highest_NQR_line_MHz": 3.11}, "N3": {"Vzz_1e21_V_per_m2": -8.8, "asymmetry": 0.3, "Vzz_axis": "at 78° to the line to its nearest atom, an H", "isotope": "14N", "quadrupole_coupling_size_MHz": 4.35, "highest_NQR_line_MHz": 3.59}, "N4": {"Vzz_1e21_V_per_m2": -10.1, "asymmetry": 0.16, "Vzz_axis": "at 60° to its shortest bond (to N)", "isotope": "14N", "quadrupole_coupling_size_MHz": 4.99, "highest_NQR_line_MHz": 3.94}, "N5": {"Vzz_1e21_V_per_m2": -5.38, "asymmetry": 1.0, "isotope": "14N", "quadrupole_coupling_size_MHz": 2.66, "highest_NQR_line_MHz": 2.66}}}, "ground_state": {"method": "r²SCAN+rVV10", "program": "dft", "energy_above_hull_meV_per_atom": 182, "magnetic_order": "none"}, "notes_on_the_results": {"notes": ["By Löwdin's projections, N1's p orbital along the axis of Vzz holds 1.53 electrons, and the two across it 1.13 each on average; N3's p orbital along the axis of Vzz holds 1.70 electrons, and the two across it 1.27 each on average; N4's p orbital along the axis of Vzz holds 1.56 electrons, and the two across it 1.08 each on average. These counts move charge from anions to cations, so they compare only between sites with like neighbours, and to about 0.03 electron. In our tests such counts followed large changes of a gradient, but not always those of about 10%.", "Where the asymmetry is near 1, Vzz's sign and axis say little.", "The remaining notes are on the crystal's structure and ground state.", "In our tests on crystals of molecules, so narrow a gap in r²SCAN+rVV10 was typically 25 to 40% narrower than HSE06's, which may itself be too narrow."]}, "run_times": {"this_property": ["r²SCAN+rVV10 single point with electric field gradients (40 atoms, 132 k-points): 14 s on 16 vCPUs (AMD EPYC).", "r²SCAN+rVV10 single point (40 atoms, 132 k-points): 20 s on 16 vCPUs (AMD EPYC).", "Together these used 9.1 vCPU-minutes."]}}